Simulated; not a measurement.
{"formula": "SrMg2Au2Ga2", "space_group": "R-3m", "property": "plasma frequency and Fermi velocity", "method": {"name": "r²SCAN", "program": "The DFT code and BoltzTraP2 26.3.1", "known_error": "In our tests on 28 metals, its plasma frequencies missed the measured ones by 13% in the median and were mostly too high, most of all in the magnets Fe and FeSn, at 1.7 and 2.6 times the measured."}, "notes": ["BoltzTraP2 interpolated the bands from 438 irreducible k-points. The sums over the Fermi surface are at 300 K, without spin–orbit coupling. The plasma frequency is Drude's, unscreened. All electrons are taken to have one mean free path λ, which isn't calculated. Correlations that make electrons heavier are left out."], "values": {"plasma_frequency_eV": 5.3, "rms_fermi_velocity_1e5_m_per_s": 7.58, "resistivity_times_mean_free_path_1e-16_ohm_m2": 14.2, "lowest_plasma_frequency_eV": 3.94, "highest_plasma_frequency_eV": 5.86, "resistivity_times_mean_free_path_along_best_axis_1e-16_ohm_m2": 12.4, "resistivity_times_mean_free_path_along_worst_axis_1e-16_ohm_m2": 19.8}, "structure": {"cell": {"a": 4.472, "c": 26.529}, "sites": [["Sr", "3a", 0, 0, 0], ["Mg", "6c", 0, 0, 0.1348], ["Au", "6c", 0, 0, 0.241], ["Ga", "6c", 0, 0, 0.4166]], "relaxed_in": "r²SCAN", "starting_structure": "a calculated one from the Alexandria database"}, "ground_state": {"method": "r²SCAN", "program": "dft", "energy_above_hull_meV_per_atom": 29, "magnetic_order": "none"}, "notes_on_the_results": {"notes": ["The plasma frequency is 5.86 eV in the ab plane and 3.94 along c, with a root mean square of 5.30. On their own k-mesh, these sums have 0.41 states per eV and atom at the Fermi level.", "The resistivity times λ is 12.4 × 10⁻¹⁶ Ω m² in the ab plane and 19.8 along c, with a harmonic mean of 14.2."]}, "run_times": {"this_property": ["r²SCAN single point with band energies, 2 runs (7 atoms, 392 k-points): 14 s (bands at 66 k-points) and 23 s (bands at 144 k-points) on 4 vCPUs (AMD EPYC).", "r²SCAN single point with band energies, 3 runs (7 atoms, 392 k-points): from 10 s (bands at 438 k-points) to 13 s (bands at 320 k-points) on 16 vCPUs (AMD EPYC), summing to 34 s.", "BoltzTraP2, band interpolation and Boltzmann transport, 3 runs (7 atoms, 6 bands): from 9 s (438 irreducible k-points) to 12 s (144 irreducible k-points) on 4 vCPUs (AMD EPYC), summing to 32 s.", "Together these used 14 vCPU-minutes."]}}